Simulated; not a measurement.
{"formula": "Mg2Ag", "space_group": "P-62m", "property": "plasma frequency and Fermi velocity", "method": {"name": "r²SCAN", "program": "The DFT code and BoltzTraP2 26.3.1", "known_error": "In our tests on 28 metals, its plasma frequencies missed the measured ones by 13% in the median and were mostly too high, most of all in the magnets Fe and FeSn, at 1.7 and 2.6 times the measured."}, "notes": ["BoltzTraP2 interpolated the bands from 630 irreducible k-points. The sums over the Fermi surface are at 300 K, without spin–orbit coupling. The plasma frequency is Drude's, unscreened. All electrons are taken to have one mean free path λ, which isn't calculated. Correlations that make electrons heavier are left out."], "structure": {"cell": {"a": 8.029, "c": 3.148}, "sites": [["Mg", "3f", 0.3772, 0, 0], ["Mg", "3g", 0.7125, 0, 0.5], ["Ag", "1a", 0, 0, 0], ["Ag", "2d", "1/3", "2/3", 0.5]], "relaxed_in": "r²SCAN", "starting_structure": "a calculated one from the Alexandria database"}, "values": {"plasma_frequency_eV": 6.22, "rms_fermi_velocity_1e5_m_per_s": 9.68, "resistivity_times_mean_free_path_1e-16_ohm_m2": 13.1, "lowest_plasma_frequency_eV": 5.56, "highest_plasma_frequency_eV": 6.53, "resistivity_times_mean_free_path_along_best_axis_1e-16_ohm_m2": 12.5, "resistivity_times_mean_free_path_along_worst_axis_1e-16_ohm_m2": 14.3}, "ground_state": {"method": "r²SCAN", "program": "dft", "energy_above_hull_meV_per_atom": 19, "magnetic_order": "none"}, "notes_on_the_results": {"notes": ["The plasma frequency is 6.53 eV in the ab plane and 5.56 along c, with a root mean square of 6.22. On their own k-mesh, these sums have 0.31 states per eV and atom at the Fermi level.", "The resistivity times λ is 12.5 × 10⁻¹⁶ Ω m² in the ab plane and 14.3 along c, with a harmonic mean of 13.1.", "The remaining notes are on the crystal's structure and ground state.", "The crystal lies 19 meV per atom above another structure of this formula, one from Alexandria in space group Fd-3m."]}, "run_times": {"this_property": ["r²SCAN single point with band energies, 2 runs (9 atoms, 325 k-points): 18 s (bands at 56 k-points) and 45 s (bands at 110 k-points) on 4 vCPUs (Intel Xeon).", "r²SCAN single point with band energies, 5 runs (9 atoms, 325 k-points): from 12 s to 16 s (both of those: bands at 320 k-points) on 16 vCPUs (Intel Xeon), summing to 68 s.", "BoltzTraP2, band interpolation and Boltzmann transport, 4 runs (9 atoms): from 15 s (5 bands, 56 irreducible k-points) to 19 s (6 bands, 110 irreducible k-points) on 4 vCPUs (Intel Xeon), summing to 66 s.", "Together these used 27 vCPU-minutes."]}}